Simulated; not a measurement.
{"formula": "Ca8AsP3I4", "space_group": "R-3m", "property": "point defect", "of": {"defect": "P vacancy"}, "method": {"name": "r²SCAN+rVV10 supercell at one k-point, searched from several starting structures in PBEsol, corrected for its size, and set against HSE06's band edges", "program": "VASP 6.6.1, with our DFT code for the band edges and the permittivity, and pydefect 0.10.1 for the correction", "known_error": "Seven anion vacancies' levels were 0.6 eV from measured ones on average; formation energies were 0.5 eV off for Schottky and Frenkel pairs, nearly all in halides, and a like calculation of neutral oxygen vacancies was 0.8 eV off."}, "notes": ["Charges from +3 to +1 were calculated, in a supercell of 64 atoms whose images lie 12.4 Å apart. There, at one mean-value k-point, away from Γ, VASP relaxed six defect structures with PBEsol, and then, with r²SCAN+rVV10, the best at each charge that the defect held. A relaxation stops, often at its first step in the second functional, once it is predicted to gain under 4 meV more in the first or 8 meV in the second, and that gain is counted. One that runs out of steps may have up to 50 meV left. The size correction (after Kumagai and Oba) uses a static permittivity of 9.9 to 11.7 by axis.", "The remaining notes are on the crystal's structure and ground state.", "The gap in r²SCAN+rVV10 is typically 20 to 30% too narrow, by our tests."], "caution": "Some of these results are doubtful; see the notes after them.", "values": {"host_band_gap_eV": 2.27, "stable_charges": [2, 1, 0], "further_charges_may_be_stable": true, "transition_levels": [{"charges": "+2/+1", "above_valence_band_eV": 0.95, "below_conduction_band_eV": 1.32}, {"charges": "+1/0", "above_valence_band_eV": null, "below_conduction_band_eV": null}], "formation_energy_with_fermi_level_at_valence_band_top_eV": {"+3": -2.23, "+2": -2.3, "+1": -1.35, "0": null}, "formation_energy_with_fermi_level_in_mid_gap_eV": -0.22, "growth_for_these_energies": {"favours_the_defect": "most", "chemical_potentials_from_elements_at_0_K_eV": {"P": -3.72}, "in_equilibrium_with": ["elemental Ca", "solid Ca₂AsI from the Materials Project", "solid Ca₂PI from the Materials Project", "solid Ca₃AsI₃ from the Materials Project"]}, "opposite_growth": {"chemical_potentials_from_elements_at_0_K_eV": {"P": -0.38}, "in_equilibrium_with": ["solid Ca₂AsI from the Materials Project", "solid Ca₂PI from the Materials Project", "solid Ca₃AsI₃ from the Materials Project", "solid Ca₅P₈ from the Materials Project"], "adds_to_formation_energy_eV": 3.34}, "unpaired_electrons": {"+2": 1, "+1": 0}, "capture_of_a_carrier": {"charge_before": 2, "captures": "electron", "zero_phonon_line_eV": 1.32, "relaxation_energy_eV": 0.42, "mean_phonon_energy_meV": 23, "huang_rhys_factor": 17.8, "classical_barrier_to_nonradiative_capture_eV": 0.49, "emission_peak_if_radiative_eV": 0.9, "emission_width_at_300_K_eV": 0.36}}, "structure": {"cell": {"a": 8.6, "c": 22.118}, "sites": [["Ca", "6c", 0, 0, 0.2697], ["Ca", "18h", 0.1648, 0.8352, 0.6026], ["As", "3a", 0, 0, 0], ["P", "9e", 0.5, 0, 0], ["I", "3b", 0, 0, 0.5], ["I", "9d", 0.5, 0, 0.5]], "relaxed_in": "r²SCAN+rVV10", "starting_structure": "a calculated one from the Alexandria database"}, "ground_state": {"method": "r²SCAN+rVV10", "program": "our DFT code", "energy_above_hull_meV_per_atom": 1, "magnetic_order": "none"}, "notes_on_the_results": {"notes": ["Aligned by the mean electrostatic potential, HSE06's valence-band top lies 0.25 eV below r²SCAN+rVV10's, and its conduction-band bottom 0.19 eV above r²SCAN+rVV10's, whose gap is 1.83 eV with the supercell's settings. These values leave out spin–orbit coupling, which narrows the ground state's gap by 0.06 eV. Unless it is said below, a deep level stays put while those edges move, so its depth changes by that edge's shift.", "The level (+1/0) isn't settled: at a charge of 0, its electron might trap itself in so polar a crystal, and no distortion that would trap it was calculated. It isn't known whether the defect can turn negative.", "At a charge of +2, with one unpaired electron, its 6 nearest Ca (at first 2.85 Å away) move about 0.2 Å outwards. At a charge of +1, its 6 nearest Ca (at first 2.85 Å away) move about 0.05 Å outwards.", "At a charge of +2 the defect can capture an electron from the conduction-band bottom, which frees 1.32 eV. The atoms then move, by 2.4 amu^½ Å in mass-weighted distance, and give 0.42 eV to phonons, so the emission peaks at 0.90 eV. Of that relaxation, 0.15 eV is the correction for the cell's size, mostly for the ions' polarisation beyond it. The motion and its forces are only those within the cell. By the forces that set off that motion, the phonons' mean energy is 23 meV, and so the Huang–Rhys factor is 18. That makes the band 0.23 eV wide at half its height in the cold, and 0.36 eV at 300 K. The two states' parabolas cross 0.49 eV up, which is the classical barrier to capture without light. Any error in HSE06's gap passes into these energies. Stiff modes rule the phonons' mean energy, so the Huang–Rhys factor is a lower bound. In our tests in GaN, this method's emission peaks were 0.15 to 0.9 eV too low.", "These further numbers aren't settled. With a calculated band mass of 0.5 free-electron masses, a hydrogen-like model would bind the electron at a charge of 0 by roughly 0.055 eV.", "With the Fermi level at the valence-band top, I on P's site and a distant vacancy of I together cost 0.9 eV less, so there this vacancy may turn into such a pair.", "These numbers aren't settled, and are only for information. With the Fermi level at the valence-band top, the formation energy came out at 0.86 eV or less at a charge of 0. A bound isn't a run's energy, but that of the next charge with a weakly bound carrier added.", "I₂ is taken as no richer than at 1000 K and 1 bar, and all else is at 0 K. With the Fermi level less than 1.35 eV above the valence-band top its energy is below zero, so it would form until it had pushed the Fermi level back."]}, "run_times": {"this_property": ["Our DFT code, r²SCAN single point, 2 runs (16 atoms): 11 s (25 k-points) and 24 s (108 k-points) on 4 vCPUs (Intel Xeon).", "Our DFT code, r²SCAN single point with band energies (16 atoms, 25 k-points, bands at 35 k-points): 10 s on 16 vCPUs (Intel Xeon).", "Our DFT code, r²SCAN single point with band energies, 2 runs (16 atoms): 10 s (25 k-points, bands at 3 k-points) and 22 s (50 k-points, bands at 4 k-points) on 4 vCPUs (Intel Xeon).", "Our DFT code, HSE06 single point (16 atoms, 25 k-points): 54 s on 16 vCPUs (Intel Xeon).", "Our DFT code, r²SCAN DFPT Γ-point phonons, permittivity and Born charges with their ground state (16 atoms, 50 k-points, further k-points of its own for the field's response): 1.8 min on 16 vCPUs (Intel Xeon).", "pydefect, finite-size charge corrections, 11 runs: 1 to 3 s each on 4 vCPUs (AMD EPYC), summing to 27 s.", "Its runs, timed or not, include those on the perfect crystal, and any on an element, but not those behind its hull of competing phases."]}}